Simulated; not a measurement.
{"what": "the O 1s XPS line, atom by atom", "series": ["the O 1s line in this stack, by the atom's bonds and depth, with typical atoms of the commonest and the most unlike bondings", "the O 1s line of O in each bonding at an interface, from that of the amorphous InGaZn₄O₇ there, by the stack", "the O 1s line of O in each bonding at an interface, from that of the amorphous Al₂O₃ there, by the stack"], "stack": "amorphous Al₂O₃ on amorphous InGaZn₄O₇", "model": "The clean cell has 273 atoms and is 11.0 × 11.0 Å in the plane. It repeats 14 Å of amorphous InGaZn₄O₇ and 11 Å of amorphous Al₂O₃, with no vacuum. The periodic stack has 14 Å of amorphous InGaZn₄O₇ and 11 Å of amorphous Al₂O₃, with two abrupt interfaces and no hydrogen. Both glasses were melted and quenched together, with walls to keep their cations from mixing, on the learned potential NEP89, and then annealed on the learned potential PET-MAD, while a restraint kept the layers from polarising along the normal. This one was chosen from 10 that r²SCAN relaxed, by their energies, gaps, built-in fields and odd coordinations. r²SCAN aged it by keeping whichever of 490 local disturbances lowered it, and relaxed its atoms and its period at a fixed area. The disorder of so small a cell leaves a built-in field of about 0.6 V/nm in the amorphous Al₂O₃, in r²SCAN. It is one model of many possible local structures.", "method": "XPS binding energies by ΔSCF in VASP 6.6.1, with plane waves to 420 eV and PAW potentials, in the screened hybrid HSE06, the meta-GGA r²SCAN and the GGA PBEsol, each self-consistent. A binding energy is the total energy with one core electron taken from one atom, less the ground state's, with the atoms held. The valence electrons relax about the hole. The hole is spherical and has no spin, and the other core electrons are frozen, so there are no multiplets, spin–orbit splittings, satellites or widths. The structures were relaxed beforehand in our DFT code's HSE06. The runs have the one k-point (¼, ¼, ¼). The electron leaves the cell, and the hole's periodic images are removed by this study's own solution of Komsa and Pasquarello's model, with the layers' calculated optical permittivities. That leaves a lone hole at its nearest interface, with the thick layer on each side going on for ever, and with any layer of under 8.5 Å between them as it is. No layer has free carriers. The PAW files are Al_GW, Ga_d, In_d, O and Zn. VASP's warning from BRMIX comes once, as a charged cell's run starts from neutral atoms' densities, and is harmless there. Where mixing didn't settle, a run went on by direct minimisation, and any error from FEXCP is that first try's.", "known_errors": "Against measurements, this study's HSE06 values (r²SCAN's at metals) were off on average by 0.32 eV (28.4%) in 55 shifts of atoms at interfaces or defects (with the right sign in 50 of the 51 of 0.3 eV or more), 0.33 eV (12.1%) in 16 shifts between layers (with the right sign in 16 of the 16 of 0.3 eV or more) and 0.42 eV (42% of a typical shift of 1 eV) in 38 lines counted from another element's or from a metal's Fermi level. Our marks are 25% with nine right signs in ten for each of the first two groups, and 0.5 eV for the third. By those, the first misses. Without GeO₂'s values, whose miss led us to change Ge's PAW file, the first group was 0.29 eV (26.6%) off, and the first misses. 49 more measured values have no calculated one. A measured peak's assignment to a bonding is itself often inferred, and some were measured on another shell, as Ga's and Ge's 3d. Of the shifts in the first two groups, O's 12 were 0.50 eV (32.1%) off. As a test of the frozen core, HSE06's shifts between gas molecules were set against all-electron ΔSCF in PySCF: O 1s was, on average over 15 shifts, 0.02 eV (1%) off. In r²SCAN, a cell of twice the area moved six shifts in three clean stacks by up to 0.04 eV (4% of a shift of 1 eV), and a 4 × 4 mesh of k-points by up to 0.01. A shift between two layers includes this model's interface dipole. Its error can only be judged from the band offsets, which have the functional's own error too.", "conventions": "A shift is positive where the binding energy is higher, and counts from a layer's mean line in the clean stack: O 1s from that of the amorphous InGaZn₄O₇ and O 1s from that of the amorphous Al₂O₃. A mean line is that of the layer's regular inner atoms, with their mean initial state and the mean screening of up to three of them. A shift's initial-state part is that of the core's Kohn–Sham level in the ground state, and its final-state part is the rest, which comes from how the hole is screened. Where both layers have an element, each atom's shift counts from the layer in which it lies. No shift between the two layers is given, since this model's interface dipole is probably far from a real stack's. Each binding energy is calculated as a difference from the same line in a gas, and put on an absolute scale by the measured O 1s at 539.9 eV in H₂O (as given in Huang, J. Chem. Theory Comput., 20, 7990, 2024). A shift uses no measured value. The valence edge of amorphous InGaZn₄O₇ is its bulk's, at the layer's middle in the clean stack, in each functional's own bands, and a crystal's includes spin–orbit coupling. Its distance from this cell's last filled level is our DFT code's, with r²SCAN's for PBEsol. A measurement from the Fermi level is higher by that level's height over the edge. An IAO charge is an atom's charge in our DFT code's intrinsic atomic orbitals, in HSE06, without the hole. Atoms keep their numbers in the clean stack. A depth counts from the plane that divides two layers, which an interface's own atoms can lie on either side of. Interface 1 is amorphous InGaZn₄O₇ under amorphous Al₂O₃. Interface 2 is amorphous InGaZn₄O₇ over amorphous Al₂O₃.", "mean_lines": [{"line": "O 1s", "layer": "amorphous InGaZn₄O₇", "inner_atoms": 42, "of_which_a_hole_counts_in_the_mean": 3, "shift_eV": "the zero", "O 1s binding energy from the valence edge of amorphous InGaZn₄O₇, eV": {"HSE06": 527.95, "r²SCAN": 528.76, "PBEsol": 529.07}, "standard_deviation_of_their_initial_state_shifts_in_PBEsol_eV": 0.35, "slope_of_the_layer's_initial_state_shifts_along_z_in_PBEsol_eV_per_nm": -0.35, "part of the line that is screening by the other layers, in the continuum model, eV": 0.03}, {"line": "O 1s", "layer": "amorphous Al₂O₃", "inner_atoms": 34, "of_which_a_hole_counts_in_the_mean": 3, "shift_eV": "the zero", "standard_deviation_of_their_initial_state_shifts_in_PBEsol_eV": 0.35, "part of the line that is screening by the other layers, in the continuum model, eV": -0.05}], "atoms_with_a_hole": [{"atom": "O253", "place": "6.6 Å into the amorphous InGaZn₄O₇ from interface 1", "bonds_angstrom": {"Zn27": 1.923, "Zn40": 2.035, "In12": 2.035}, "bond_angles_degrees": [109, 122, 129], "iao_charge": -1.19, "O 1s shift, eV": {"HSE06": -0.36, "r²SCAN": -0.34, "PBEsol": -0.33}, "parts_of_PBEsol's_shift_eV": {"initial_state": -0.33, "final_state": 0.0}}, {"atom": "O125", "place": "6.5 Å into the amorphous InGaZn₄O₇ from interface 1", "bonds_angstrom": {"Zn56": 1.913, "Zn41": 1.957, "Zn27": 1.977, "Zn42": 2.101}, "iao_charge": -1.39, "O 1s shift, eV": {"HSE06": 0.13, "r²SCAN": 0.15, "PBEsol": 0.17}, "parts_of_PBEsol's_shift_eV": {"initial_state": 0.07, "final_state": 0.1}}, {"atom": "O90", "place": "6.4 Å into the amorphous InGaZn₄O₇ from interface 1", "bonds_angstrom": {"Ga11": 1.923, "In14": 2.175, "Zn64": 2.211, "Zn55": 2.288}, "iao_charge": -0.96, "O 1s shift, eV": {"HSE06": 0.35, "r²SCAN": 0.31, "PBEsol": 0.27}, "parts_of_PBEsol's_shift_eV": {"initial_state": 0.36, "final_state": -0.09}}, {"atom": "O197", "place": "2.3 Å into the amorphous InGaZn₄O₇ from interface 1", "bonds_angstrom": {"Al185": 1.735, "In15": 2.094, "In22": 2.138}, "bond_angles_degrees": [97, 121, 134], "iao_charge": -0.9, "O 1s shift, eV": {"HSE06": 0.01, "r²SCAN": 0.03, "PBEsol": -0.01}, "parts_of_PBEsol's_shift_eV": {"initial_state": -0.54, "final_state": 0.53}}, {"atom": "O102", "place": "2.2 Å into the amorphous InGaZn₄O₇ from interface 1", "bonds_angstrom": {"Ga3": 1.869, "Zn31": 1.94, "Zn38": 1.985, "Zn45": 2.12}, "iao_charge": -1.17, "O 1s shift, eV": {"HSE06": 0.16, "r²SCAN": 0.18, "PBEsol": 0.19}, "parts_of_PBEsol's_shift_eV": {"initial_state": -0.1, "final_state": 0.29}}, {"atom": "O142", "place": "1.4 Å into the amorphous InGaZn₄O₇ from interface 1", "bonds_angstrom": {"Zn48": 1.925, "Zn62": 1.941, "Zn45": 1.976, "Zn63": 2.279}, "iao_charge": -1.35, "O 1s shift, eV": {"HSE06": -0.48, "r²SCAN": -0.4, "PBEsol": -0.34}, "parts_of_PBEsol's_shift_eV": {"initial_state": -0.44, "final_state": 0.1}}, {"atom": "O245", "place": "0.2 Å into the amorphous InGaZn₄O₇ from interface 1", "bonds_angstrom": {"Al163": 1.755, "Al146": 1.779, "Zn61": 1.972}, "bond_angles_degrees": [103, 123, 131], "iao_charge": -1.02, "O 1s shift, eV": {"HSE06": 0.33, "PBEsol": 0.35}, "parts_of_PBEsol's_shift_eV": {"initial_state": -0.74, "final_state": 1.09}}, {"atom": "O215", "place": "0.2 Å into the amorphous Al₂O₃ from interface 1", "bonds_angstrom": {"Al168": 1.88, "Ga4": 1.904, "Zn52": 2.008, "Zn34": 2.06}, "iao_charge": -1.01, "parts_of_PBEsol's_shift_eV": {"initial_state": 1.17, "final_state": -0.78}}, {"atom": "O265", "place": "1.9 Å into the amorphous Al₂O₃ from interface 1", "bonds_angstrom": {"Al188": 1.76, "Al148": 1.772, "Al157": 1.798}, "bond_angles_degrees": [111, 113, 134], "iao_charge": -0.91, "O 1s shift, eV": {"HSE06": 0.85, "r²SCAN": 0.83, "PBEsol": 0.77}, "parts_of_PBEsol's_shift_eV": {"initial_state": 0.6, "final_state": 0.17}}, {"atom": "O137", "place": "3.0 Å into the amorphous Al₂O₃ from interface 1", "bonds_angstrom": {"Al157": 1.683, "Al179": 1.689}, "bond_angles_degrees": [131], "iao_charge": -0.95, "O 1s shift, eV": {"HSE06": -1.33, "r²SCAN": -1.3, "PBEsol": -1.28}, "parts_of_PBEsol's_shift_eV": {"initial_state": -1.27, "final_state": -0.01}}, {"atom": "O246", "place": "3.6 Å into the amorphous Al₂O₃ from interface 1", "bonds_angstrom": {"Al188": 1.794, "Al174": 1.839, "Al158": 1.932}, "bond_angles_degrees": [112, 119, 128], "iao_charge": -0.89, "O 1s shift, eV": {"HSE06": 0.2, "r²SCAN": 0.2, "PBEsol": 0.2}, "parts_of_PBEsol's_shift_eV": {"initial_state": 0.31, "final_state": -0.11}}, {"atom": "O243", "place": "5.0 Å into the amorphous Al₂O₃ from interface 1", "bonds_angstrom": {"Al171": 1.769, "Al174": 1.802, "Al194": 1.923}, "bond_angles_degrees": [98, 128, 128], "iao_charge": -0.89, "O 1s shift, eV": {"HSE06": -0.36, "r²SCAN": -0.36, "PBEsol": -0.34}, "parts_of_PBEsol's_shift_eV": {"final_state": 0.03}}, {"atom": "O218", "place": "5.4 Å into the amorphous Al₂O₃ from interface 2", "bonds_angstrom": {"Al155": 1.73, "Al182": 1.812, "Al147": 1.958}, "bond_angles_degrees": [102, 122, 135], "iao_charge": -0.89, "O 1s shift, eV": {"HSE06": 0.08, "r²SCAN": 0.08, "PBEsol": 0.09}, "parts_of_PBEsol's_shift_eV": {"initial_state": 0.01, "final_state": 0.08}}, {"atom": "O132", "place": "1.6 Å into the amorphous Al₂O₃ from interface 2", "bonds_angstrom": {"Al177": 1.774, "Al150": 1.837, "Al173": 1.847}, "bond_angles_degrees": [97, 107, 122], "iao_charge": -0.91, "O 1s shift, eV": {"HSE06": -0.3, "r²SCAN": -0.34, "PBEsol": -0.33}, "parts_of_PBEsol's_shift_eV": {"initial_state": -0.36, "final_state": 0.03}}, {"atom": "O135", "place": "1.3 Å into the amorphous Al₂O₃ from interface 2", "bonds_angstrom": {"Al152": 1.746, "Al154": 1.84, "In20": 2.227}, "bond_angles_degrees": [103, 122, 135], "iao_charge": -0.89, "O 1s shift, eV": {"HSE06": -0.29, "r²SCAN": -0.34, "PBEsol": -0.35}, "parts_of_PBEsol's_shift_eV": {"initial_state": 0.1, "final_state": -0.45}}, {"atom": "O68", "place": "0.4 Å into the amorphous Al₂O₃ from interface 2", "bonds_angstrom": {"Al175": 1.773, "Ga1": 1.856, "Al191": 1.896}, "bond_angles_degrees": [118, 119, 122], "iao_charge": -0.86, "O 1s shift, eV": {"HSE06": 0.75, "r²SCAN": 0.68, "PBEsol": 0.63}, "parts_of_PBEsol's_shift_eV": {"initial_state": 0.99, "final_state": -0.36}}, {"atom": "O117", "place": "0.1 Å into the amorphous Al₂O₃ from interface 2", "bonds_angstrom": {"Al189": 1.754, "Al184": 1.841, "Zn39": 2.009, "Zn43": 2.116}, "iao_charge": -1.08, "O 1s shift, eV": {"HSE06": -0.05, "r²SCAN": -0.1, "PBEsol": -0.1}, "parts_of_PBEsol's_shift_eV": {"initial_state": 0.34, "final_state": -0.44}}, {"atom": "O226", "place": "1.4 Å into the amorphous InGaZn₄O₇ from interface 2", "bonds_angstrom": {"Zn59": 1.944, "Zn26": 2.002, "In20": 2.215, "In17": 2.248}, "iao_charge": -1.11, "O 1s shift, eV": {"HSE06": 0.28, "r²SCAN": 0.27, "PBEsol": 0.24}, "parts_of_PBEsol's_shift_eV": {"initial_state": 0.21, "final_state": 0.03}}, {"atom": "O124", "place": "1.8 Å into the amorphous InGaZn₄O₇ from interface 2", "bonds_angstrom": {"Zn66": 1.943, "Zn29": 1.999, "Zn44": 2.003, "Zn25": 2.029}, "iao_charge": -1.36, "O 1s shift, eV": {"HSE06": 1.03, "r²SCAN": 1.01, "PBEsol": 0.98}, "parts_of_PBEsol's_shift_eV": {"initial_state": 0.86, "final_state": 0.12}}], "agreement_of_the_functionals_on_those_shifts": {"margin": 0.1, "all methods": {"on_each_atom's_sign": {"agree": 16, "disagree": 0, "too_close_to_tell": 3}, "on_each_pair's_order": {"agree": 141, "disagree": 0, "too_close_to_tell": 30}}, "r²SCAN against HSE06": {"on_each_atom's_sign": {"agree": 16, "disagree": 0, "too_close_to_tell": 3}, "on_each_pair's_order": {"agree": 145, "disagree": 0, "too_close_to_tell": 26}, "mean_difference": -0.00579, "mean_absolute_difference_as_percent_of_the_mean_size": 7.9, "mean_absolute_difference_in_changes_between_atoms_as_percent_of_their_mean_size": 7.8}, "PBEsol against HSE06": {"on_each_atom's_sign": {"agree": 16, "disagree": 0, "too_close_to_tell": 3}, "on_each_pair's_order": {"agree": 142, "disagree": 0, "too_close_to_tell": 29}, "mean_difference": -0.0121, "mean_absolute_difference_as_percent_of_the_mean_size": 11.7, "mean_absolute_difference_in_changes_between_atoms_as_percent_of_their_mean_size": 11.1}}, "PBEsol's initial-state shifts of all the O atoms, with no hole": [{"layer": "amorphous InGaZn₄O₇", "bonded_to": "two Ga, one Al and one Zn", "atoms": 1, "mean_eV": 0.59}, {"layer": "amorphous InGaZn₄O₇", "bonded_to": "one Al, one Ga and one In", "atoms": 1, "mean_eV": -0.24}, {"layer": "amorphous InGaZn₄O₇", "bonded_to": "one Al, one Ga, one In and one Zn", "atoms": 1, "mean_eV": 0.01}, {"layer": "amorphous InGaZn₄O₇", "bonded_to": "one Al, one Ga and one Zn", "atoms": 2, "mean_eV": -0.7, "range_eV": [-1.14, -0.25]}, {"layer": "amorphous InGaZn₄O₇", "bonded_to": "two Zn, one Al and one Ga", "atoms": 3, "mean_eV": 0.04, "range_eV": [-0.75, 0.57]}, {"layer": "amorphous InGaZn₄O₇", "bonded_to": "two In and one Al", "atoms": 1, "mean_eV": -0.54}, {"layer": "amorphous InGaZn₄O₇", "bonded_to": "two In, one Al and one Zn", "atoms": 1, "mean_eV": -0.31}, {"layer": "amorphous InGaZn₄O₇", "bonded_to": "one Al, one In and one Zn", "atoms": 1, "mean_eV": -0.2}, {"layer": "amorphous InGaZn₄O₇", "bonded_to": "two Zn, one Al and one In", "atoms": 1, "mean_eV": 0.22}, {"layer": "amorphous InGaZn₄O₇", "bonded_to": "three Zn and one Al", "atoms": 2, "mean_eV": -0.01, "range_eV": [-0.15, 0.14]}, {"layer": "amorphous InGaZn₄O₇", "bonded_to": "three Ga", "atoms": 1, "mean_eV": 0.01}, {"layer": "amorphous InGaZn₄O₇", "bonded_to": "two Ga and one In", "atoms": 1, "mean_eV": -0.09}, {"layer": "amorphous InGaZn₄O₇", "bonded_to": "two Ga and one Zn", "atoms": 2, "mean_eV": -0.33, "range_eV": [-0.66, 0.0]}, {"layer": "amorphous InGaZn₄O₇", "bonded_to": "two Ga and two Zn", "atoms": 1, "mean_eV": 0.45}, {"layer": "amorphous InGaZn₄O₇", "bonded_to": "three In, one Ga and one Zn", "atoms": 1, "mean_eV": 0.32}, {"layer": "amorphous InGaZn₄O₇", "bonded_to": "two In, one Ga and one Zn", "atoms": 1, "mean_eV": 0.02}, {"layer": "amorphous InGaZn₄O₇", "bonded_to": "one Ga, one In and one Zn", "atoms": 4, "mean_eV": 0.07, "range_eV": [-0.55, 0.45]}, {"layer": "amorphous InGaZn₄O₇", "bonded_to": "two Zn, one Ga and one In", "atoms": 8, "mean_eV": 0.15, "range_eV": [-0.23, 0.36]}, {"layer": "amorphous InGaZn₄O₇", "bonded_to": "two Zn and one Ga", "atoms": 3, "mean_eV": -0.38, "range_eV": [-0.61, -0.27]}, {"layer": "amorphous InGaZn₄O₇", "bonded_to": "three Zn and one Ga", "atoms": 9, "mean_eV": 0.06, "range_eV": [-0.41, 0.57]}, {"layer": "amorphous InGaZn₄O₇", "bonded_to": "three In", "atoms": 1, "mean_eV": -0.42}, {"layer": "amorphous InGaZn₄O₇", "bonded_to": "three In and one Zn", "atoms": 2, "mean_eV": 0.0, "range_eV": [-0.34, 0.34]}, {"layer": "amorphous InGaZn₄O₇", "bonded_to": "two In and one Zn", "atoms": 1, "mean_eV": 0.36}, {"layer": "amorphous InGaZn₄O₇", "bonded_to": "two In and two Zn", "atoms": 6, "mean_eV": 0.18, "range_eV": [-0.47, 0.59]}, {"layer": "amorphous InGaZn₄O₇", "bonded_to": "two Zn and one In", "atoms": 2, "mean_eV": -0.3, "range_eV": [-0.33, -0.28]}, {"layer": "amorphous InGaZn₄O₇", "bonded_to": "three Zn and one In", "atoms": 7, "mean_eV": -0.34, "range_eV": [-0.59, -0.05]}, {"layer": "amorphous InGaZn₄O₇", "bonded_to": "four Zn", "atoms": 10, "mean_eV": 0.06, "range_eV": [-0.66, 0.86]}, {"layer": "amorphous InGaZn₄O₇", "bonded_to": "five Zn", "atoms": 1, "mean_eV": 0.13}, {"layer": "amorphous Al₂O₃", "bonded_to": "two Al", "atoms": 2, "mean_eV": -0.66, "range_eV": [-1.27, -0.06]}, {"layer": "amorphous Al₂O₃", "bonded_to": "three Al", "atoms": 51, "mean_eV": 0.07, "range_eV": [-1.02, 1.08]}, {"layer": "amorphous Al₂O₃", "bonded_to": "four Al", "atoms": 6, "mean_eV": 0.23, "range_eV": [-0.17, 0.81]}, {"layer": "amorphous Al₂O₃", "bonded_to": "three Al and one Zn", "atoms": 5, "mean_eV": 0.26, "range_eV": [-0.05, 0.55]}, {"layer": "amorphous Al₂O₃", "bonded_to": "two Al and one Ga", "atoms": 2, "mean_eV": 0.89, "range_eV": [0.79, 0.99]}, {"layer": "amorphous Al₂O₃", "bonded_to": "two Al and one In", "atoms": 2, "range_eV": [0.1, 0.64]}, {"layer": "amorphous Al₂O₃", "bonded_to": "two Al and one Zn", "atoms": 7, "mean_eV": 0.26, "range_eV": [-0.2, 0.68]}, {"layer": "amorphous Al₂O₃", "bonded_to": "two Al and two Zn", "atoms": 4, "mean_eV": 0.51, "range_eV": [0.31, 0.88]}, {"layer": "amorphous Al₂O₃", "bonded_to": "two Zn and one Al", "atoms": 1}], "median minutes for one hole on 32 CPUs, with each functional starting from the last one's orbitals": {"PBEsol": 8.1, "r²SCAN": 5.5, "HSE06": 55.0}, "run_times": ["single points of the ground state in VASP, in PBEsol, then r²SCAN, then HSE06 (273 atoms): 5,150 s on 32 vCPUs (AMD EPYC).", "single points with a core hole in VASP, in PBEsol, then r²SCAN, then HSE06, 19 runs (273 atoms): 2,800 to 10,407 s each on 32 vCPUs (AMD EPYC, Intel Xeon)."]}